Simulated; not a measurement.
{"formula": "La4CuO7", "space_group": "C2/m", "property": "lattice thermal conductivity", "of": {"temperature_K": 300}, "method": {"name": "the phonons' Boltzmann equation with three-phonon, four-phonon and isotope scattering but none by spins, and wave-like tunnelling between branches, on forces from r²SCAN", "program": "The DFT code, phono3py 4.13 and FourPhonon 1.3, with our own scripts for the force constants", "known_error": "In our test of r²SCAN near 300 K on 44 crystals that are bonded in three dimensions, it lay typically 13% above single crystals' measured values and 50% above polycrystals', and one in ten was off by a factor of 2. None of those was a metal or a magnet, or held hydrogen."}, "notes": ["The crystal is taken as perfectly ordered, and any mixing of its elements on one kind of site, as in a solid solution, would usually lower the conductivity, and greatly if their masses differ widely.", "The conductivity is a mean over directions, for the perfect lattice as it is at 0 K, whether or not that survives to this temperature.", "The force constants were fitted to the forces in 58 randomly displaced supercells, with Born charges found by perturbation theory with PBEsol+U, on the crystal as relaxed in that, with a U of 7 eV on Cu.", "The strongest bonds set the cubic forces' share, which says little of a loosely held atom.", "The carriers' medians are weighted by the heat that each mode carries, and that of the free path needn't be the product of the other two. These medians follow whichever modes still carry the heat, so more scattering can raise them.", "Branches are counted from the lowest at each wavevector.", "The phonons' mesh has 650 wavevectors, and a listed mode's share of the heat is that of all its equivalent wavevectors together. The modes nearest Γ also stand for the longer waves that the mesh misses, so their shares, and those of the lowest frequencies, depend on the mesh.", "Tunnelling between branches is in the conductivity, and is left out of the shares of the heat and of the medians.", "The grains' walls are taken to scatter every phonon. The values by axis within one grain have the bulk crystal's tunnelling.", "An element's sites are numbered in the order in which the structure lists them.", "The heat capacity and the diffusivity too are the vibrations' alone.", "Wavevectors q are in the reciprocal axes of the conventional cell.", "The remaining notes are on the crystal's structure and ground state.", "r²SCAN can choose the wrong magnetic order, or give one to a crystal that really has none."], "caution": "The crystal's structure or ground state is in some doubt; see the notes after the results.", "values": {"conductivity_W_per_m_K": 3.9, "conductivity_by_axis_W_per_m_K": {"a": 4.3, "b": 4.5, "c": 3.5}, "principal_conductivities_W_per_m_K": [2.9, 4.3, 4.5], "isotopically_pure_conductivity_W_per_m_K": 3.9, "conductivity_in_100_nm_grains_W_per_m_K": 2.9, "conductivity_by_axis_within_one_100_nm_grain_W_per_m_K": {"a": 3.0, "b": 3.4, "c": 2.6}, "frequency_below_which_heat_is_carried_in_100_nm_grains_cm-1": {"50%": 71, "90%": 264}, "percent_of_heat_by_the_lowest_three_branches_in_100_nm_grains": 58, "lattice_thermal_diffusivity_mm2_per_s": 1.7, "isochoric_heat_capacity_MJ_per_m3_K": 2.33, "heat_carriers": {"median_free_path_nm": 25, "median_speed_km_per_s": 2.9, "median_lifetime_ps": 8.8, "percent_of_heat_capacity_that_carries_half_the_heat": 0.73}, "frequency_below_which_heat_is_carried_cm-1": {"50%": 56, "90%": 195}, "percent_of_heat_by_frequency_cm-1": {"0 to 50": 44, "50 to 100": 32, "100 to 150": 10, "150 to 200": 4, "200 to 250": 2, "250 to 300": 2, "300 to 350": 2, "over 350": 4}, "percent_of_heat_by_branch": {"1": 18, "2": 32, "3": 20, "4": 5, "5": 2, "6": 2, "7 to 36": 21}, "modes_that_carry_the_most_heat": [{"branch": 2, "at": "q = (0, 1/13, 0)", "equivalent_wavevectors": 2, "frequency_cm-1": 24, "speed_km_per_s": 3.7, "lifetime_ps": 100, "percent_of_heat": 4.5}, {"branch": 3, "at": "q = (1/5, 0, 0)", "equivalent_wavevectors": 2, "frequency_cm-1": 40, "speed_km_per_s": 5.7, "lifetime_ps": 29, "percent_of_heat": 3.5}, {"branch": 2, "at": "q = (1/5, 0, −1/5)", "equivalent_wavevectors": 2, "frequency_cm-1": 26, "speed_km_per_s": 3.6, "lifetime_ps": 55, "percent_of_heat": 2.8}, {"branch": 2, "at": "q = (1/5, 1/13, 0)", "equivalent_wavevectors": 4, "frequency_cm-1": 31, "speed_km_per_s": 3.3, "lifetime_ps": 36, "percent_of_heat": 2.4}, {"branch": 3, "at": "q = (1/5, 1/13, −1/5)", "equivalent_wavevectors": 4, "frequency_cm-1": 57, "speed_km_per_s": 5.8, "lifetime_ps": 11, "percent_of_heat": 2.4}, {"branch": 3, "at": "q = (0, 1/13, 0)", "equivalent_wavevectors": 2, "frequency_cm-1": 37, "speed_km_per_s": 5.7, "lifetime_ps": 22, "percent_of_heat": 2.3}, {"branch": 2, "at": "q = (1/5, 0, 0)", "equivalent_wavevectors": 2, "frequency_cm-1": 20, "speed_km_per_s": 3.1, "lifetime_ps": 59, "percent_of_heat": 2.1}, {"branch": 3, "at": "q = (1/5, 1/13, 0)", "equivalent_wavevectors": 4, "frequency_cm-1": 51, "speed_km_per_s": 5.3, "lifetime_ps": 12, "percent_of_heat": 2.1}], "heat_capacity_weighted_anharmonic_linewidth_percent_of_frequency": 3.2, "cubic_forces_at_classical_thermal_displacements_percent_of_harmonic": 15, "four_phonon_percent_of_heat_carrying_phonons_scattering": 11, "tunnelling_percent_of_conductivity": 11}, "structure": {"cell": {"a": 13.37, "b": 4.047, "c": 9.219, "beta": 133.11}, "sites": [["La", "4i", 0.2551, 0, 0.8482], ["La", "4i", 0.4177, 0, 0.6185], ["Cu", "2a", 0, 0, 0], ["O", "2b", 0, 0.5, 0], ["O", "4i", 0.0823, 0, 0.894], ["O", "4i", 0.2046, 0, 0.5559], ["O", "4i", 0.3669, 0, 0.2987]], "relaxed_in": "r²SCAN", "starting_structure": "a calculated one, made by putting other elements into a structure from the Materials Project or the Crystallography Open Database and relaxing it with the learned potential PET-OMat"}, "ground_state": {"method": "r²SCAN", "program": "dft", "energy_above_hull_meV_per_atom": 0, "magnetic_order": "antiferromagnetic"}, "notes_on_the_results": {"notes": ["The direction of the lowest principal value lies 2° from the normal to a and b.", "The forces are those of the antiferromagnetic state that was calculated, at 0 K. Its spins then have less symmetry than the crystal, so the fit averages the force constants over their domains, and misses the harmonic forces by 0.4%. Heat that the spins carry is left out, and so is their scattering of phonons. That scattering would lower the lattice's part, above all where the spins are disordered. In our test at 300 K, MnF₂, MnO and MnTe, and NiO and Fe₂O₃ with a U, came out at 0.7 to 1.4 times their measured conductivities, but Cr₂O₃ at 3.4 times.", "The conductivity would be 13% higher without four-phonon scattering, and unchanged in the relaxation-time approximation.", "Our own correction for the longest sound waves, which phono3py's mesh samples poorly, gives 14% of the conductivity.", "Tunnelling isn't calculated again for the mean values without four-phonon scattering, with one isotope of each element and in grains, but is held at 0.42 W/(m K).", "By the fitted force constants, the lowest optical mode at Γ is 82 cm⁻¹, with 96% of its kinetic energy on La (48% on La1 and 48% on La2); and the lowest mode of the waves that double the cell, at q = (0, 0, 1/2), is 58 cm⁻¹, moving the atoms mostly along b, with 92% of its kinetic energy on La (74% on La2 and 17% on La1).", "A separate calculation of its harmonic spectrum, by frozen waves, found no imaginary mode at its own wavevectors.", "The remaining notes are on the crystal's structure and ground state.", "Without a U, the gap in r²SCAN of a compound with moments on an open d shell can be several times too narrow."]}, "run_times": {"this_property": ["Drawing of randomly displaced supercells: 2 s on 4 vCPUs (AMD EPYC).", "r²SCAN single point, 62 runs (spin-polarised): from 23 s (72 atoms, 4 k-points) to 4.3 min (120 atoms, 16 k-points) on 16 vCPUs (AMD EPYC), summing to 80 min.", "PBEsol+U single point, 3 runs (24 atoms, spin-polarised): from 10 s (36 k-points) to 29 s (112 k-points) on 16 vCPUs, summing to 52 s.", "PBEsol+U single point, 2 runs (24 atoms, 18 k-points, spin-polarised, light settings): 16 s each on 4 vCPUs (AMD EPYC).", "PBEsol+U search for the lowest filling of the orbitals, 2 runs (24 atoms, spin-polarised, light settings): 13 s (12 k-points) and 17 s (8 k-points) on 4 vCPUs (AMD EPYC).", "PBEsol+U relaxation (24 atoms, 36 k-points, spin-polarised, 6 steps): 27 s on 16 vCPUs (AMD EPYC).", "PBEsol+U single point with band energies, 3 runs (24 atoms, 112 k-points, spin-polarised): from 30 s (bands at 15 k-points) to 48 s (bands at 77 k-points) on 16 vCPUs (AMD EPYC), summing to 2.0 min.", "PBEsol+U DFPT permittivity and Born charges with their ground state (24 atoms, 75 k-points, 384-point k-mesh for the field's response in a reduced basis, spin-polarised): 16 min on 32 vCPUs (Intel Xeon).", "phono3py and FourPhonon, phonon Boltzmann transport with three-phonon scattering and randomly sampled four-phonon processes, after a fit of force constants to given forces (12 atoms, 650 three-phonon q-points): 4.9 min on 16 vCPUs (AMD EPYC).", "Together these used 32 vCPU-hours."]}}